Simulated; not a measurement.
{"formula": "TiCrMn2", "space_group": "Fm-3m", "property": "orbital make-up of the electronic states", "method": {"name": "r²SCAN, with Löwdin's projections of the states", "program": "our DFT code", "known_error": "In our tests on 61 crystals, our DFT code and VASP agreed within 0.05 eV on a centre and 1 point on a share nine times in ten, but another choice of orbitals often changes a share by 10 to 60% of itself, and typically moves a centre by 0.1 eV, or by 0.3 for an early metal's d and 0.7 for a metal's p."}, "notes": ["Our DFT code projects the states on free atoms' orbitals, made orthogonal by Löwdin's method, and our own script averages over energy, so counts and shares are approximate.", "A shell's centre is the mean energy of the middle 80% of its filled states, over all its element's atoms, and its marks are the means around their 10% and 90% points. Its count includes its share of the bonds, so a formally empty shell has one too.", "Energies are from the Fermi level, and states are counted down to −12 eV, or −17 for Ti 3d and Cr 3d. A shell may have gaps between its marks, so its centre is a mean and needn't be a level. Weight in a distant band can pull a mark far out, and the centre too.", "Densities of states are of both spins, and are converged to about 5%, except beside narrow peaks and in dips. Those at the Fermi level are averaged over about 0.1 eV, so beside a steep edge they take in its tail.", "The rest of the states lies in shells that aren't named, such as most elements' outer s, or in no orbital, as between the atoms. Most metals' empty p shells aren't projected on, so their neighbours' counts and shares take in part of that weight.", "The remaining notes are on the crystal's structure and ground state.", "r²SCAN puts the magnetic metals Cr, Fe and Co too low in energy beside many of their compounds, so one that has been made can seem unstable, most of all where that element is among its competing phases.", "r²SCAN can give a metal moments that are too large, or that the real one lacks, and can choose the wrong order."], "structure": {"cell": {"a": 6.065}, "sites": [["Ti", "4a", 0, 0, 0], ["Cr", "4b", 0.5, 0.5, 0.5], ["Mn", "8c", 0.25, 0.25, 0.25]], "relaxed_in": "r²SCAN", "starting_structure": "a calculated one from the Alexandria database"}, "values": {"filled_shells": {"Ti 3d": {"electrons_per_atom": 3.1, "centre_eV": -1.49, "lower_mark_eV": -3.7, "upper_mark_eV": -0.2}, "Cr 3d": {"electrons_per_atom": 4.9, "centre_eV": -2.65, "lower_mark_eV": -3.7, "upper_mark_eV": -1.2}, "Mn 3d": {"electrons_per_atom": 5.8, "centre_eV": -2.5, "lower_mark_eV": -3.7, "upper_mark_eV": -0.7}}, "states_at_the_fermi_level_per_eV_per_atom": 0.89, "mean_states_per_eV_per_atom_in_ranges_from_the_fermi_level": {"−1.5 to 0 eV": 0.92, "−0.3 to 0 eV": 1.18, "0 to 0.3 eV": 0.71, "0 to 1.5 eV": 0.98}, "shares_at_the_fermi_level_percent": {"Ti 3d": 35, "Mn 3d": 33, "Cr 3d": 15, "the rest": 16}, "states_at_the_fermi_level_per_eV_per_atom_of_its_element": {"Ti 3d": 1.27, "Cr 3d": 0.54, "Mn 3d": 0.59}}, "ground_state": {"method": "r²SCAN", "program": "our DFT code", "energy_above_hull_meV_per_atom": 42, "magnetic_order": "ferrimagnetic"}, "notes_on_the_results": {"notes": ["Within 1.5 eV of the Fermi level the density of states, per eV and atom and averaged over about 0.1 eV, is highest (1.82) at the upper end of that range. Within 1.5 eV of the Fermi level it is lowest (0.34) at +0.40 eV."]}, "run_times": {"this_property": ["Our DFT code, r²SCAN single point with density of states (4 atoms, 10×10×10 k-mesh, 19×19×19 k-mesh for the density of states, spin-polarised): 35 s on 4 vCPUs (AMD EPYC)."]}}